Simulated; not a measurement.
{"formula": "RbAg2Ca2F7", "space_group": "C2/m", "property": "electric field gradients and quadrupole couplings", "method": {"name": "r²SCAN", "program": "dft", "known_error": "In our tests on 74 crystals, 83 quadrupole couplings of various elements lay typically 10% from the measured ones, and within 25% four times in five, though small ones can be far off."}, "notes": ["The gradients are for atoms at rest. Vzz is the tensor's principal value of largest size. A coupling is the size of eQVzz/h, for the isotope's tabulated quadrupole moment Q (Stone, IAEA, INDC(NDS)-0833, 2021). A site's number counts its element's sites in the structure's order.", "The remaining notes are on the crystal's structure and ground state.", "r²SCAN puts Cu's and Ag's filled d levels too high, so such a compound's gap is typically 1 to 2 eV too narrow, and can close."], "caution": "Some of these results are doubtful; see the notes after them.", "structure": {"cell": {"a": 19.518, "b": 4.589, "c": 4.447, "beta": 95.43}, "sites": [["Rb", "2a", 0, 0, 0], ["Ag", "4i", 0.227, 0, 0.836], ["Ca", "4i", 0.3869, 0, 0.454], ["F", "2d", 0, 0.5, 0.5], ["F", "4i", 0.1115, 0, 0.5714], ["F", "4i", 0.2711, 0, 0.3484], ["F", "4i", 0.3873, 0, 0.9515]], "relaxed_in": "r²SCAN", "starting_structure": "a calculated one from the Alexandria database"}, "values": {"sites": {"Rb": {"Vzz_1e21_V_per_m2": -1.82, "asymmetry": 0.43, "Vzz_axis": "at 13° to its shortest bond (to F)", "isotope": "87Rb", "quadrupole_coupling_size_MHz": 5.88, "highest_NQR_line_MHz": 3.03}, "Ag": {"Vzz_1e21_V_per_m2": -4.4, "asymmetry": 0.59}, "Ca": {"Vzz_1e21_V_per_m2": -1.64, "asymmetry": 0.99, "isotope": "43Ca", "quadrupole_coupling_size_MHz": 1.62, "highest_NQR_line_MHz": 0.31}, "F1": {"Vzz_1e21_V_per_m2": -0.46, "asymmetry": 0.97}, "F2": {"Vzz_1e21_V_per_m2": -2.81, "asymmetry": 0.87}, "F3": {"Vzz_1e21_V_per_m2": 3.91, "asymmetry": 0.99}, "F4": {"Vzz_1e21_V_per_m2": -0.72, "asymmetry": 0.38}}}, "ground_state": {"method": "r²SCAN", "program": "dft", "energy_above_hull_meV_per_atom": 72, "magnetic_order": "none"}, "notes_on_the_results": {"notes": ["Where the asymmetry is near 1, Vzz's sign and axis say little.", "The remaining notes are on the crystal's structure and ground state.", "The crystal's relaxation moved far from the starting structure."]}, "run_times": {"this_property": ["r²SCAN single point with electric field gradients (12 atoms, 192 k-points): 28 s on 4 vCPUs (Intel Xeon)."]}}